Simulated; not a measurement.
{"property": "binding energies and charge levels of a defect pair", "host": "β-Ga₂O₃", "formula": "Ga2O3", "space_group": "C2/m", "defect": "Cl on a site of O next to Mg on a site of Ga", "symbol": "Cl_O–Mg_Ga", "method": "The defects' values and the gaps are calculated by DFT, and not measured. The main ones are the hybrid HSE06's, with PBE0's and r²SCAN's beside them where those were obtained. The program is the DFT code, a plane-wave PAW code, at 420 eV, with one mean-value k-point in each supercell. In every functional the cell is held at r²SCAN's lattice, and the host's sites and the distances between them are r²SCAN's. At each charge r²SCAN relaxed many starts in the small cell (sites, bonds made or broken, spins and random moves), and the best of those in the main cell. HSE06 then relaxed the best few at the charges that might be stable, with further starts where a carrier might settle on one atom. PBE0, whose gap is wider, relaxed HSE06's lowest states again. Charged cells have Kumagai and Oba's correction (Phys. Rev. B 89, 195205), by our own code, with the static permittivity. Band edges are the perfect crystal's in the same functional, a hybrid's from a coarse mesh plus r²SCAN's change to a fine one, and they aren't shifted to the measured gap. As a check of the size, r²SCAN's lowest structures were relaxed again in the large cell. There is no spin–orbit coupling, dispersion term or vibrational energy. Each run's spin is collinear and fixed. Open shells with no net spin were tried only on dangling bonds in a covalent crystal, or where some moments had turned over by themselves. Holes on separate anions were mostly tried only with parallel spins, so their net spin is undecided.", "known_error": "Against 60 measured levels of pairs, most of them in Si and none a deep one in an oxide, this method's HSE06 missed by 0.09 eV on average and by at most 0.42, so close levels or spins may be in the wrong order, and 14 of the 60 came out metastable or at or beyond a band's edge. Against 18 measured binding energies HSE06 missed by 0.21 eV on average and by at most 0.74, nearly always binding too strongly. Other functionals' values weren't checked against measurements. Levels in wide-gap oxides and nitrides are probably less sure, since they move with the share of exact exchange. The large cell moved about 95% of r²SCAN's levels and bindings by 0.09 eV or less, though it tends to move a layered host's further. Searching 61 defects again, with three times the random moves, found a lower state in HSE06 for 5 of them, by 0.2 to 0.5 eV, and at 7 of 183 stable charges.", "definitions": "The two parts are nearest neighbours of their kinds of site, and an interstitial lies beside its partner or on an atom beside it. A binding energy is the separate parts' energy less the pair's, so it's positive where they attract. At a fixed charge the parts share it in the cheapest way that their counted states allow, which may leave a hole (h⁺) or an electron (e⁻) to the crystal. At a given Fermi level each has its own stable charge, and electrons come and go at that level. A neutral defect is the lowest of its neutral state and its charged ones with their carriers given to the crystal, at the band's edge or self-trapped. Each charge has the lowest sites, shape and spin that were found for it, so a level may join states on unlike sites. Levels are thermodynamic. Stable charges, structures and unlabelled values are HSE06's. A level at or just beyond an edge is of a localised state, and may lie inside the real gap, above all where HSE06's is too narrow. Another functional's values are for the same charges, from its own valence band, and may lie outside its own gap. They're left out where no such state was obtained in it, or its lowest isn't counted. A state isn't counted if a carrier has over 30% of its weight spread on the far half of the atoms, so shallow, hydrogen-like levels are missing, and such a donor or acceptor shows as charged across the gap. Nor is one in which the host breaks down at an extreme charge, by joining its anions with more holes than the parts bring or by further atoms leaving their sites, though most that have a milder charge's shape do count, as do most pairs with v_O at +2. Such states weren't searched in full. A state's energy is its cell's less the perfect cell's, with its electrons exchanged at the valence band's top and no reservoir for its atoms. Its nearest atoms are in Å from its middle. An atom's moment is the spin in its share of the cell, which can be a neighbour's dangling bond's. A small v is a vacancy.", "band_gap_eV": {"HSE06": 4.18, "PBE0": 4.9, "r2SCAN": 3.03}, "binding_energies": {"at_fixed_charge": [{"reaction": "Cl_O(+1) + Mg_Ga(0) → Cl_O–Mg_Ga(+1)", "binding_eV": {"HSE06": 0.35, "PBE0": 0.35, "r2SCAN": 0.33, "r2SCAN_in_the_large_cell": 0.36}}, {"reaction": "Cl_O(+1) + Mg_Ga(-1) → Cl_O–Mg_Ga(0)", "binding_eV": {"HSE06": 0.65, "PBE0": 0.66, "r2SCAN": 0.65, "r2SCAN_in_the_large_cell": 0.65}}], "by_fermi_level_in_HSE06": [{"fermi_level": "the host's own trapped hole's", "reaction": "Cl_O(+1) + Mg_Ga(+1) + e⁻ → Cl_O–Mg_Ga(+1)", "binding_eV": {"HSE06": 0.19}}, {"fermi_level": "mid-gap", "reaction": "Cl_O(+1) + Mg_Ga(-1) → Cl_O–Mg_Ga(0)", "binding_eV": {"HSE06": 0.65}}, {"fermi_level": "the conduction band's bottom", "reaction": "Cl_O(+1) + Mg_Ga(-1) → Cl_O–Mg_Ga(0)", "binding_eV": {"HSE06": 0.65}}], "between_neutral_defects_in_HSE06": {"binding_eV": {"HSE06": 4.05}, "with_their_carriers_in_the_crystal": ["Cl_O(+1)"]}, "further_apart_in_r2SCAN": {"charge": 0, "about": "Some pairings beyond nearest neighbours, on the nearest pair's kinds of site, each relaxed once at its spin, with no search. A negative energy means that it's bound more strongly.", "pairings": [{"sites_apart_Å": 3.53, "energy_above_the_nearest_pair_eV": {"r2SCAN": 0.27}}, {"sites_apart_Å": 3.65, "energy_above_the_nearest_pair_eV": {"r2SCAN": 0.3}}, {"sites_apart_Å": 4.4, "energy_above_the_nearest_pair_eV": {"r2SCAN": 0.36}}]}}, "stable_charges_in_HSE06": [1, 0], "charge_transition_levels": [{"transition": "(+1/0)", "above_valence_band_eV": {"HSE06": 0.48, "PBE0": 0.87, "r2SCAN": -0.08, "r2SCAN_in_the_large_cell": -0.05}, "below_conduction_band_in_HSE06_eV": 3.7}], "parts_alone": {"Cl_O": {"stable_charges_in_HSE06": [1], "charge_transition_levels": []}, "Mg_Ga": {"stable_charges_in_HSE06": [1, 0, -1], "charge_transition_levels": [{"transition": "(+1/0)", "above_valence_band_eV": {"HSE06": 0.39, "PBE0": 0.77}, "below_conduction_band_in_HSE06_eV": 3.79}, {"transition": "(0/-1)", "above_valence_band_eV": {"HSE06": 0.79, "PBE0": 1.18, "r2SCAN": 0.24, "r2SCAN_in_the_large_cell": 0.24}, "below_conduction_band_in_HSE06_eV": 3.4}]}}, "states": [{"method": "HSE06", "charge": 1, "stable_for_fermi_levels_eV": [0.0, 0.48], "net_spin_μB": 1, "structure": "One Mg lies 0.30 Å from a 6-fold site of Ga, with 5 O at 1.95 to 2.17 Å and 1 Cl at 2.40 Å. One Cl lies 0.36 Å from a 3-fold site of O, with 2 Ga at 2.24 to 2.39 Å, 1 Mg at 2.40 Å and 4 O at 2.85 to 2.89 Å. Those two atoms are 2.40 Å apart. Its largest moments, in μB, are 0.87 on O.", "energy_eV": {"HSE06": 1344.146}, "of_which_Kumagai_Oba_correction_eV": 0.178, "nearest_atoms": ["Mg -0.38 0.80 0.82", "Cl 0.38 -0.80 -0.82", "O -2.21 0.75 0.14", "O -0.45 2.38 2.00", "O -0.44 -0.89 1.99", "O 1.64 0.77 1.27", "O -0.01 2.32 -0.68", "Ga -0.56 -0.80 -2.85", "Ga -0.34 -2.46 0.75"], "next_state_found": {"method": "HSE06", "higher_by_eV": {"HSE06": 0.1}, "net_spin_μB": 1, "structure": "One Mg lies on a 6-fold site of Ga, with 5 O at 1.98 to 2.13 Å and 1 Cl at 2.38 Å. One Cl lies 0.36 Å from a 3-fold site of O, with 2 Ga at 2.25 to 2.38 Å, 1 Mg at 2.38 Å and 4 O at 2.85 to 2.88 Å. Those two atoms are 2.38 Å apart. Its largest moments, in μB, are 0.56 on O and 0.40 on O."}}, {"method": "HSE06", "charge": 0, "stable_for_fermi_levels_eV": [0.48, 4.18], "net_spin_μB": 0, "structure": "One Mg lies on a 6-fold site of Ga, with 5 O at 1.97 to 2.16 Å and 1 Cl at 2.40 Å. One Cl lies 0.38 Å from a 3-fold site of O, with 2 Ga at 2.24 to 2.39 Å, 1 Mg at 2.40 Å and 3 O at 2.84 to 2.86 Å. Those two atoms are 2.40 Å apart.", "energy_eV": {"HSE06": 1344.627}, "of_which_Kumagai_Oba_correction_eV": 0, "nearest_atoms": ["Mg -0.37 0.85 0.77", "Cl 0.37 -0.85 -0.77", "O -2.26 0.70 0.23", "O -0.46 2.34 2.08", "O 0.08 2.30 -0.57", "O 1.64 0.71 1.35", "O -0.46 -0.91 2.02", "Ga -0.59 -0.81 -2.79", "Ga -0.37 -2.48 0.81"], "next_state_found": {"method": "HSE06", "higher_by_eV": {"HSE06": 0.32}, "net_spin_μB": 0, "structure": "One Cl lies 0.34 Å from a 3-fold site of O, with 2 Ga at 2.34 to 2.35 Å, 1 Mg at 2.48 Å and 7 O at 2.90 to 3.02 Å. One Mg lies 0.83 Å from a 4-fold site of Ga, with 3 O at 1.87 to 1.90 Å and 1 Cl at 2.48 Å. Those two atoms are 2.48 Å apart."}}], "search": {"charges_tried": [-2, -1, 0, 1, 2, 3, 4, 5, 6], "r2SCAN_relaxations_in_the_small_cell": 591, "r2SCAN_relaxations_in_the_main_cell": 44, "HSE06_relaxations": 25}, "host_crystal": {"lattice": "relaxed in r²SCAN", "primitive_cell_Å": ["0.0000 3.0389 0.0000", "-1.3883 0.0000 5.6397", "6.1273 -1.5195 0.0024"], "atoms_Å": ["Ga 0.7000 0.0000 1.6630", "Ga 4.0390 1.5195 3.9792", "Ga 3.9246 0.0000 1.0480", "Ga 0.8144 1.5195 4.5941", "O 1.1667 0.0000 3.4363", "O 3.5723 1.5195 2.2059", "O 2.0360 0.0000 0.3591", "O 2.7030 1.5195 5.2830", "O 5.0319 0.0000 4.2674", "O -0.2929 1.5195 1.3748"], "static_permittivity_in_r2SCAN_xx_yy_zz": [10.2, 10.4, 12.2], "supercells": {"small": {"atoms": 80, "nearest_image_Å": 9.5}, "main": {"atoms": 170, "nearest_image_Å": 12.6, "matrix": [[-2, -2, -1], [-4, 1, 0], [1, -1, -2]], "k_point": [0.23, -0.188, -0.083]}, "large": {"atoms": 340, "nearest_image_Å": 16.3}}}, "notes_on_the_results": {"notes_with_values_in_HSE06_unless_they_name_another_method": ["In HSE06 the host traps a hole by itself, 0.24 eV from the band's edge, so a further one that a defect holds no more than 0.05 eV deeper isn't counted."]}, "run_times": ["search of many r²SCAN relaxations, four at a time, in the small cell, 12 runs (80 atoms): 686 to 2,400 s each on 16 vCPUs (AMD EPYC, Intel Xeon).", "r²SCAN relaxation, in the main cell, 49 runs: 52 to 804 s each on 8 vCPUs (AMD EPYC, Intel Xeon).", "HSE06 band edges, in the primitive cell (10 atoms): 16 s on 32 vCPUs (AMD EPYC).", "r²SCAN band edges, in the primitive cell, 2 runs (10 atoms): 4 to 44 s each on 32 vCPUs (AMD EPYC).", "HSE06 relaxation, in the main cell, 26 runs: 7 to 25 s each on one H100.", "r²SCAN relaxation, in the large cell: 58 s on 32 vCPUs (AMD EPYC).", "r²SCAN relaxation, in the large cell, 5 runs: 6 to 21 s each on one H100.", "PBE0 relaxation, in the main cell, 6 runs: 6 to 12 s each on one H100.", "PBE0 band edges, in the primitive cell (10 atoms): 13 s on 32 vCPUs (AMD EPYC)."]}